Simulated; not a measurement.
{"formula": "NaInSi2O6", "space_group": "C2/c", "property": "Seebeck coefficient against doping and temperature", "of": {"carriers": "holes"}, "method": {"name": "Boltzmann equation at a constant relaxation time, on HSE06's bands with spin–orbit coupling, as our own script fitted them to its levels and r²SCAN's", "program": "The DFT code and BoltzTraP2 26.3.1", "known_error": "In our only tests with gaps over 1 eV in r²SCAN, on three oxides and TiCoSb, whose gaps reach 2.2 eV, it fell short of all 14 measured coefficients, typically by a third."}, "notes": ["BoltzTraP2 interpolated the bands from 198 k-points that symmetry leaves distinct, and misses further points near the edges by about 1 meV.", "Each mass is that of one parabolic band with as many holes and the same conductivity or Seebeck coefficient.", "The values without an axis are for grains of all orientations side by side. In so low a symmetry the axes are the conductivity's principal ones, which are found anew at each doping and temperature.", "While one sign of carrier conducts, the coefficient depends on how the relaxation time changes with energy, and not on its length. The second set of values has scattering in proportion to the density of states, which in doped crystals missed measurements by more, nearly always falling short, and sometimes had the wrong sign.", "Doping only moves the Fermi level in the static crystal's bands, which is crude at 10²¹ per cm³. Phonon drag and polarons are left out, and whether the crystal can be so doped or so heated isn't calculated.", "The remaining notes are on the crystal's structure and ground state.", "The gap in r²SCAN is typically 20 to 30% too narrow, by our tests."], "caution": "Some of these results are doubtful; see the notes after them.", "values": {"net_doping_per_cm3": [1e+18, 1e+19, 1e+20, 1e+21], "seebeck_coefficient_microvolt_per_K": {"300 K": [684, 486, 291, 111], "600 K": [758, 559, 362, 168], "900 K": [800, 602, 404, 208]}, "seebeck_coefficient_with_scattering_by_density_of_states_microvolt_per_K": {"300 K": [628, 430, 238, 79], "600 K": [713, 515, 318, 127], "900 K": [757, 559, 361, 165]}, "seebeck_coefficient_by_axis_microvolt_per_K": {"best conducting": {"300 K": [690, 492, 295, 107], "600 K": [747, 549, 350, 151], "900 K": [782, 584, 385, 221]}, "second": {"300 K": [687, 489, 295, 126], "600 K": [774, 576, 378, 186], "900 K": [814, 616, 418, 187]}, "third": {"300 K": [655, 457, 259, 71], "600 K": [743, 545, 348, 170], "900 K": [822, 623, 426, 243]}}, "conductivity_over_relaxation_time_1e18_per_ohm_m_s": {"300 K": [0.009, 0.09, 0.89, 7.7], "600 K": [0.0067, 0.067, 0.66, 5.9], "900 K": [0.0049, 0.049, 0.49, 4.4]}, "conductivity_over_relaxation_time_by_axis_1e18_per_ohm_m_s": {"best conducting": {"300 K": [0.014, 0.14, 1.3, 12], "600 K": [0.0099, 0.099, 0.97, 8.5], "900 K": [0.0068, 0.067, 0.67, 6.0]}, "second": {"300 K": [0.01, 0.099, 0.98, 8.8], "600 K": [0.0081, 0.081, 0.8, 7.5], "900 K": [0.0064, 0.064, 0.64, 5.9]}, "third": {"300 K": [0.0036, 0.035, 0.34, 2.1], "600 K": [0.0021, 0.021, 0.21, 1.6], "900 K": [0.0016, 0.016, 0.15, 1.4]}}, "fermi_level_below_the_valence_band_top_eV": {"300 K": [-0.14, -0.08, -0.02, 0.06], "600 K": [-0.35, -0.23, -0.11, 0.03], "900 K": [-0.58, -0.4, -0.22, -0.03]}, "conductivity_mass_in_electron_masses": {"300 K": [3.1, 3.1, 3.2, 3.7], "600 K": [4.2, 4.2, 4.3, 4.8], "900 K": [5.7, 5.7, 5.8, 6.4]}, "seebeck_mass_in_electron_masses": {"300 K": [4.4, 4.4, 4.4, 4.1], "600 K": [3.9, 3.9, 3.8, 3.6], "900 K": [3.6, 3.6, 3.6, 3.4]}, "highest_power_factor_over_relaxation_time_1e10_W_per_m_K2_s": {"300 K": 11, "600 K": 17, "900 K": 19}, "doping_at_that_power_factor_per_cm3": {"300 K": 5e+20, "600 K": 8e+20, "900 K": 1e+21}, "seebeck_coefficient_at_that_power_factor_microvolt_per_K": {"300 K": 165, "600 K": 184, "900 K": 208}, "gap_of_these_bands_eV": 5.59}, "structure": {"cell": {"a": 9.934, "b": 9.136, "c": 5.382, "beta": 107.46}, "sites": [["Na", "4e", 0, 0.198, 0.25], ["In", "4e", 0, 0.605, 0.25], ["Si", "8f", 0.208, 0.0864, 0.7497], ["O", "8f", 0.1198, 0.4196, 0.1538], ["O", "8f", 0.1425, 0.2455, 0.6792], ["O", "8f", 0.1509, 0.011, 0.9783]], "relaxed_in": "r²SCAN", "starting_structure": "a calculated one from the Materials Project"}, "ground_state": {"method": "r²SCAN", "program": "dft", "energy_above_hull_meV_per_atom": 0, "magnetic_order": "none"}, "notes_on_the_results": {"notes": ["The bands are r²SCAN's, corrected by a fit to HSE06's own levels at 38 k-points. Near the edges the fit misses a point that is left out of it by about 2 meV, on average.", "The bands have a gap of 5.59 eV, against a gap of 4.49 eV in r²SCAN with spin–orbit coupling.", "Within 0.3 eV of their top, the valence bands have maxima at a point near k = (0, 0.53, 0) (2 valleys), at a point near k = (0.83, 0.07, −0.01) (one valley, 0.17 eV lower) and at the zone-boundary point k = (0, 0, 0.5) (one valley, 0.28 eV lower). Here k is in the reciprocal axes of the conventional cell. Valleys with a barrier of under 15 meV between them count as one.", "The highest power factor is sought among the dopings of 10¹⁷ to 10²¹ per cm³ that give the coefficient the carriers' own sign, and leave the Fermi level within 0.5 eV of the gap. At 900 K it is still rising at one of those limits."]}, "run_times": {"this_property": ["r²SCAN+SOC single point with band energies, 7 runs (20 atoms, 40 k-points): from 7 s (bands at 8 k-points) to 31 s (bands at 70 k-points) on 16 vCPUs (AMD EPYC), summing to 2.1 min.", "Gaussian-process model of a hybrid's correction to the bands, 3 runs: 1 to 2 s each on 4 vCPUs (AMD EPYC), summing to 5 s.", "HSE06+SOC single point with band energies, 2 runs (20 atoms, 18 k-points, light settings): 96 s (bands at 12 k-points) and 1.7 min (bands at 18 k-points) on 16 vCPUs (AMD EPYC).", "BoltzTraP2, band interpolation and Boltzmann transport (20 atoms, 11 bands, 198 irreducible k-points): 5 s on 4 vCPUs (AMD EPYC).", "BoltzTraP2, band interpolation and search for valleys (20 atoms, 11 bands, 198 irreducible k-points): 4 s on 4 vCPUs (AMD EPYC).", "Together these used 87 vCPU-minutes."]}}